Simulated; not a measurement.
{"formula": "CdGeN2", "space_group": "I-42d", "property": "point defect", "of": {"defect": "O on N's site"}, "method": {"name": "r²SCAN supercell at one k-point, searched from several starting structures in PBEsol, corrected for its size, and set against HSE06's band edges", "program": "VASP 6.6.1, with our DFT code for the band edges and the permittivity, and pydefect 0.10.1 for the correction"}, "notes": ["Charges from +1 to −1 were calculated, in a supercell of 64 atoms whose images lie 9.8 Å apart. There, at one mean-value k-point, away from Γ, VASP relaxed ten defect structures with PBEsol, and then, with r²SCAN, the best at each charge that the defect held. A relaxation stops, often at its first step in the second functional, once it is predicted to gain under 4 meV more in the first or 8 meV in the second, and that gain is counted. One that runs out of steps may have up to 50 meV left. The size correction (after Kumagai and Oba) uses a static permittivity of 11.3 to 12.5 by axis.", "Only the nearest neighbours are listed, so longer bonds may be left out.", "The remaining notes are on the crystal's structure and ground state.", "The gap in r²SCAN is typically 20 to 30% too narrow, by our tests."], "caution": "Some of these results are doubtful; see the notes after them.", "structure": {"cell": {"a": 4.92, "c": 8.624}, "sites": [["Cd", "4a", 0, 0, 0], ["Ge", "4b", 0, 0, 0.5], ["N", "8d", 0.3186, 0.25, 0.125]], "relaxed_in": "r²SCAN", "starting_structure": "a calculated one from the Materials Project"}, "values": {"host_band_gap_eV": 2.02, "stable_charges": [1, 0], "transition_levels": [{"charges": "+1/0", "above_valence_band_eV": 2.01, "below_conduction_band_eV": 0.02, "kind": "shallow donor"}], "formation_energy_with_fermi_level_at_valence_band_top_eV": {"+1": -1.63, "0": 0.38}, "formation_energy_with_fermi_level_in_mid_gap_eV": -0.62, "growth_for_these_energies": {"chemical_potentials_from_elements_at_0_K_eV": {"O": -2.65, "N": 0.0}, "in_equilibrium_with": ["elemental Cd", "solid Ge₃N₄ from the Materials Project", "solid Cd₂GeO₄ from the Materials Project"]}}, "ground_state": {"method": "r²SCAN", "program": "our DFT code", "energy_above_hull_meV_per_atom": 10, "magnetic_order": "none"}, "notes_on_the_results": {"notes": ["Aligned by the mean electrostatic potential, HSE06's valence-band top lies 0.55 eV below r²SCAN's, and its conduction-band bottom 0.21 eV above r²SCAN's, whose gap is 1.27 eV with the supercell's settings. Unless it is said below, a deep level stays put while those edges move, so its depth changes by that edge's shift.", "The level (+1/0) is shallow: no deeper state of its electron was found by a search that began in PBEsol, and a hydrogen-like model with a calculated band mass of 0.16 free-electron masses binds it by roughly 0.016 eV.", "At a charge of +1, it has 2 Ge at 1.91 Å and 2 Cd at 2.39 Å, where N had 2 Ge at 1.86 Å and 2 Cd at 2.27 Å.", "By these energies the crystal can't form from N₂ at 1000 K and 1 bar (−1.03 eV for N), so the growth that needs the least of that gas is taken, whether or not it is the best.", "At a charge of −1 the extra electrons spread widely from each of the search's usual starting structures that settled in PBEsol, whose conduction band lies too low. So four distorted starting structures were relaxed again at a k-point where that band lies 1.03 eV higher. The lowest structure that kept those electrons localised gave no such state back at the usual k-point, with its atoms held. A DX centre isn't ruled out.", "With the Fermi level less than 1.63 eV above the valence-band top its energy is below zero, so it would form until it had pushed the Fermi level back.", "The remaining notes are on the crystal's structure and ground state.", "The crystal lies 10 meV per atom above another structure of this formula, one from the Materials Project in space group Pna2_1."], "on_the_method": {"known_error": "Twenty donors' levels were 0.15 eV from measured ones on average, but the seven deeper than 0.1 eV were 0.4 off and the worst 1.4; formation energies were 0.5 eV off for Schottky and Frenkel pairs, nearly all in halides, and a like calculation of neutral oxygen vacancies was 0.8 eV off."}}, "run_times": {"this_property": ["Our DFT code, r²SCAN single point (8 atoms, 5×5×5 k-mesh): 8 s on 4 vCPUs (AMD EPYC).", "Our DFT code, HSE06 single point with band energies (8 atoms, 128 k-points, bands at 1 k-point): 18 s on 16 vCPUs (AMD EPYC).", "Our DFT code, r²SCAN single point with band energies (8 atoms, 6×6×6 k-mesh, bands at 4 k-points): 10 s on 4 vCPUs (AMD EPYC).", "Our DFT code, r²SCAN DFPT Γ-point phonons, permittivity and Born charges with their ground state (8 atoms, 200 k-points, 600-point k-mesh for the density and further k-points of its own for the field's response): 42 s on 16 vCPUs (AMD EPYC).", "pydefect, finite-size charge corrections, 10 runs: 2 to 3 s each on 4 vCPUs (AMD EPYC), summing to 21 s.", "Its runs, timed or not, include those on the perfect crystal, and any on an element, but not those behind its hull of competing phases."]}}